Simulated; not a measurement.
{"title": "First ligand exchange, on α-cristobalite SiO₂(101) with 4.9 single silanols per nm²: SiMe(NMe₂)₃ binds at O–H and loses NMe₂ as HNMe₂", "sort": "first ligand exchange", "process": "Steps of this sort occur in a precursor's half-cycle of atomic layer deposition. These molecules and this surface are one of many combinations that were calculated for comparison, and need not be a working process.", "equation": "O–H* + SiMe(NMe₂)₃ → O–SiMe(NMe₂)₂* + HNMe₂", "notation": "A star marks what is bound to the surface. Me is methyl and NMe₂ is dimethylamido.", "surface": "α-cristobalite SiO₂(101) with 4.9 single silanols per nm²", "molecules": ["SiMe(NMe₂)₃, tris(dimethylamino)(methyl)silane", "HNMe₂, dimethylamine"], "series": [{"series": "on several surfaces: SiMe(NMe₂)₃ binds at X–H and loses NMe₂ as HNMe₂", "what_changes": "the surface", "here": "α-cristobalite SiO₂(101) with 4.9 single silanols per nm²"}, {"series": "on α-cristobalite SiO₂(101) with 4.9 single silanols per nm²: MMe(NMe₂)₃ binds at O–H and loses NMe₂ as HNMe₂", "what_changes": "the central atom M", "here": "Si"}, {"series": "on α-cristobalite SiO₂(101) with 4.9 single silanols per nm²: SiMeL₃ binds at O–H and loses L as HL", "what_changes": "the ligand L", "here": "NMe₂"}, {"series": "on α-cristobalite SiO₂(101) with 4.9 single silanols per nm²: a precursor of Si binds at O–H and loses NMe₂ as HNMe₂", "what_changes": "the rest of the precursor", "here": "SiMe(NMe₂)₃"}, {"series": "on α-cristobalite SiO₂(101) with 4.9 single silanols per nm²: SiMe(NMe₂)₃ binds at O–H and loses L as HL", "what_changes": "which ligand L reacts", "here": "NMe₂"}], "method": {"slab": "The slab was cut from the bulk crystal, with two sheets of tetrahedra. Its lowest layers are held at the bulk's places, and their cut bonds are capped with H. Its top was annealed with the learned potential PET-MAD-S 1.6, and r²SCAN+rVV10 then chose among several forms. The cell has r²SCAN+rVV10's own lattice constants. For this record DFT relaxed all but the 40 held atoms of the slab's 112 (Si₃₂H₁₆O₆₄), in a periodic cell of 12.86 by 12.86 Å at 99° (1.63 nm²) that is 27.5 Å high. Any DFT that went into making the slab beforehand, as for its lattice constants, was done in our DFT code, another plane-wave PAW code.", "dft": "Plane-wave PAW DFT in VASP 6.6.1, with a cutoff of 500 eV, the Γ point alone, Gaussian smearing of 0.01 eV and a dipole correction. Each gas is one molecule in a box, at the same cutoff. The PAW datasets are VASP's C_GW_new, H_GW, N_GW_new, O_GW_new and Si, whose projectors are applied in real space on slabs. Structures were converged on r²SCAN+rVV10's own forces, to 0.03 eV/Å unless a doubt says otherwise, by our optimiser, in which a learned potential only chooses the next point. Each energy is then a single point from a fresh start, with its total moment held at a whole number. Where a closed shell on a slab had orbitals that polarise easily, or a narrow gap, a start with opposed moments was tried too, and a triplet if that won, if the gap was narrow or, in r²SCAN+rVV10, if one atom had filled and empty levels close together. A molecule with a small gap was tried at other total moments. Other methods began from r²SCAN+rVV10's moments, and on a slab kept an open shell's total. The lowest state is given, and that search can miss a lower one. The values in HSE06-D3(BJ), rev-vdW-DF2 and RPBE are such single points on r²SCAN+rVV10's structures, and not those methods' own minima or saddles. RPBE has no dispersion term, so can put a state that dispersion binds, as it does a large adsorbed molecule, far too high. Short launches in RPBE start each run, seed its spins, and print the charges of r²SCAN+rVV10's orbitals, which they then hold still. Their energies and forces, of which VASP can warn, aren't used.", "search": "Paths were searched with the potential PET-MAD (PET-MAD-S 1.6, learned from r²SCAN without spin), with D3(BJ) added. From 8 choices of reacting atoms it relaxed 223 poses with the bonds half made, tried to climb from 32 of them to saddles, and drove the bonds from 20 other starts, and found 28 paths, repeats included. The choices were of these sorts: at an OH bonded to one Si, with that group's own hydrogen; at an OH bonded to one Si, whose proton is passed on by an OH bonded to one Si. A second learned potential made 174 further searches for saddles and relaxed 200 poses of the adsorbed gas. The path that is given began as the second potential's proposal. 9 of the lowest paths were then tried in DFT. The record gives one that runs downhill from the gas if there is one, and otherwise the lowest, preferring those without side reactions. Each saddle has a negative curvature in DFT, and was followed down on both sides. A lower path, or another reaction altogether, may exist. Any barrier between the gas and the path's start wasn't searched for in DFT.", "clusters": "A value “on a cluster” is the slab's in HSE06-D3(BJ), plus the named method's less HSE06-D3(BJ)'s on C7H25N3OSi2, which is cut from each structure around the reacting atoms, with H on its 3 cut bonds. A gas is its own cluster. Those runs are PySCF's, all-electron and scalar-relativistic (X2C), with density fitting and no counterpoise correction. The functionals are in x2c-TZVPPall with added diffuse functions, and the VV10 and rVV10 terms are evaluated on densities that were converged without them. Whatever the cluster leaves out, such as most of a molecule's binding by dispersion, stays the hybrid's. As a test of the cut, the change from r²SCAN+rVV10 to HSE06-D3(BJ) in the barrier differs by 0.02 eV between cluster and slab, or 3% of that value. In six other cases, ωB97M-V's values on a cluster lay a mean 0.07 eV (6%) from its values on the whole slab in our DFT code, mostly binding more, and 0.19 eV (25%) for one adsorption.", "zero_point_terms": "They are harmonic, from the vibrations of 19 atoms at and around the reacting bonds, with all the others held. Each is for r²SCAN+rVV10's own states, and needn't suit a method whose value is between others. None is given for a value whose free molecule isn't wholly among those atoms. DFT's are from central differences of 0.03 Å, which soften the turning of an X–H, so that a free H₂'s or HF's reads up to about 200i cm⁻¹. "}, "known_errors": ["This sort of step missed our check against measurements. Against 4 measured apparent activation energies, of silanes with silica's OH and of water with Al–CH₃, with zero-point terms added, r²SCAN+rVV10 was off by 0.27 eV on average (31% of their mean size), and too low in 2. On the same structures the error was 0.26 eV (30%) in HSE06-D3(BJ), 0.28 eV (33%) in rev-vdW-DF2, 0.48 eV (56%) in RPBE. Of 5 differences over 0.3 eV between those cases, r²SCAN+rVV10 had the right sign in 3, and was off by 0.45 eV (55%) on average. One reference was measured in supercritical CO₂, and one is our slope through two measured rates. No barrier of a metal precursor, or on a nitride, was checked. As a rough test of energies, one molecule's ligand exchanges in r²SCAN+rVV10 released this share of a whole cycle's measured heat, which includes the film's condensation: 72% for Al₂O₃. These checks, and any counts of repeated searches, are from calculations in our DFT code, another code. On our DFT code's structures for 81 cases, VASP's barriers and energies differed from that code's by a mean 0.016 eV in r²SCAN+rVV10 (1.4% of their mean size), by 0.009 eV or less in HSE06-D3(BJ) and RPBE (under 1%), and by 0.031 eV in rev-vdW-DF2 (3%). In the 38 quickest of 64 cases that were repeated whole, r²SCAN+rVV10's values differed by a median 0.013 eV (1%). But three of those searches ended with another path or site, and had values up to fourfold, or 1.5 eV, apart.", "In 97 random steps of this kind, searched with one potential, a second search with twice the tries found a path more than 0.1 eV lower, or one with no barrier, in 16, where barriers averaged 0.9 eV. Three slower ones hadn't ended, and neither search can find a mechanism that wasn't among its routes.", "In our DFT code, a finer k-mesh moved barriers and reaction energies by under 0.01 eV on average (under 1%), and by 0.17 eV at most.", "Energies are electronic ones, extrapolated to no smearing, with no zero-point, thermal or entropy terms and no spin–orbit coupling. They hold for this slab and coverage, and the slab's size wasn't varied for this case."], "reacting_bonds": {"site_and_mechanism": "at an OH bonded to one Si, with that group's own hydrogen", "bonds_to_form": ["H109–N119", "Si113–O105"], "bonds_to_break": ["O105–H109"], "bonds_free_to_break_or_stay": ["Si113–N119"]}, "outcome": "Two saddles were found on the path.", "values": [{"quantity": "barrier", "definition": "The energy of saddle 1 less that of the adsorbed complex. It's the path's largest rise from a minimum to a later saddle. The path itself starts 0.27 eV above the latter, and no barrier between those two was calculated. In rev-vdW-DF2 and RPBE, another of the path's saddles or minima gives a larger value, which is the one given.", "eV": {"r²SCAN+rVV10": 0.61, "HSE06-D3(BJ)": 0.71, "rev-vdW-DF2": 0.62, "RPBE": 0.94, "ωB97M-V on a cluster": 0.63}, "agreement": "The slab's 3 methods with dispersion span 0.10 eV, or 16% of r²SCAN+rVV10's value.", "zero_point_term_to_add_eV": {"r²SCAN+rVV10": 0.1}}, {"quantity": "saddle's energy from the gas", "definition": "The energy of saddle 1 less that of the reactants apart. It's negative where the saddle lies below the gas's level. In rev-vdW-DF2 and RPBE, another of the path's saddles or minima gives a larger value, which is the one given.", "eV": {"r²SCAN+rVV10": -0.46, "HSE06-D3(BJ)": -0.35, "rev-vdW-DF2": -0.37, "RPBE": 1.08, "ωB97M-V on a cluster": -0.44}, "agreement": "The slab's 3 methods with dispersion agree on the sign, and span 0.11 eV, or 24% of r²SCAN+rVV10's value. RPBE, without dispersion, has the opposite sign to r²SCAN+rVV10."}, {"quantity": "reverse barrier", "definition": "The energy of saddle 1 less that of the path's end. It's the largest such rise on the way back from the path's end. In rev-vdW-DF2 and RPBE, another of the path's saddles or minima gives a larger value, which is the one given.", "eV": {"r²SCAN+rVV10": 0.99, "HSE06-D3(BJ)": 1.16, "rev-vdW-DF2": 0.94, "RPBE": 1.5, "ωB97M-V on a cluster": 1.06}, "agreement": "The slab's 3 methods with dispersion span 0.22 eV, or 22% of r²SCAN+rVV10's value.", "zero_point_term_to_add_eV": {"r²SCAN+rVV10": 0.09}}, {"quantity": "largest rise", "definition": "Each method's own largest rise from one state to a later one, between the reactants and the products, among the states that it calculated. In r²SCAN+rVV10 it's from the adsorbed complex to saddle 1.", "eV": {"r²SCAN+rVV10": 0.61, "HSE06-D3(BJ)": 0.71, "rev-vdW-DF2": 0.62, "RPBE": 1.08, "ωB97M-V on a cluster": 0.63}, "agreement": "The slab's 3 methods with dispersion span 0.10 eV, or 16% of r²SCAN+rVV10's value.", "zero_point_term_to_add_eV": {"r²SCAN+rVV10": 0.1}}, {"quantity": "adsorption energy", "definition": "The energy of the adsorbed complex less that of the reactants apart. It's negative where the gas binds, before it reacts. Only places near the reacting sites were searched.", "eV": {"r²SCAN+rVV10": -1.07, "HSE06-D3(BJ)": -1.06, "rev-vdW-DF2": -0.99, "RPBE": 0.14, "ωB97M-V on a cluster": -1.07}, "agreement": "The slab's 3 methods with dispersion agree on the sign, and span 0.08 eV, or 7% of r²SCAN+rVV10's value. RPBE, without dispersion, has the opposite sign to r²SCAN+rVV10."}, {"quantity": "reaction energy", "definition": "The energy of the products apart less that of the reactants apart. It's negative where the step releases energy. The surface after was relaxed from this path's end, and may not be in its lowest form.", "eV": {"r²SCAN+rVV10": -1.1, "HSE06-D3(BJ)": -1.19, "rev-vdW-DF2": -1.0, "RPBE": -0.63, "ωB97M-V on a cluster": -1.17}, "agreement": "The slab's 3 methods with dispersion agree on the sign, and span 0.19 eV, or 17% of r²SCAN+rVV10's value. RPBE, without dispersion, has the same sign as r²SCAN+rVV10."}, {"quantity": "reaction energy to the lowest product found", "definition": "The same equation's energy, to the lowest product of a separate search over sites and conformers, which a learned potential proposed and DFT relaxed. No path to that product was calculated. This case's series take this value. Its route or site, before it relaxed: at an OH bonded to one Si, with that group's own hydrogen. In it O105 is bonded to Si81 and Si113; Si113 is bonded to O105, N128, N137 and C114.", "eV": {"r²SCAN+rVV10": -1.38, "HSE06-D3(BJ)": -1.41, "rev-vdW-DF2": -1.28, "RPBE": -0.75}, "agreement": "The slab's 3 methods with dispersion agree on the sign, and span 0.13 eV, or 9% of r²SCAN+rVV10's value. RPBE, without dispersion, has the same sign as r²SCAN+rVV10."}, {"quantity": "reaction energy before anything leaves", "definition": "The energy of the path's end less that of the reactants apart.", "eV": {"r²SCAN+rVV10": -1.45, "HSE06-D3(BJ)": -1.51, "rev-vdW-DF2": -1.31, "RPBE": -0.42, "ωB97M-V on a cluster": -1.5}, "agreement": "The slab's 3 methods with dispersion agree on the sign, and span 0.20 eV, or 14% of r²SCAN+rVV10's value. RPBE, without dispersion, has the same sign as r²SCAN+rVV10."}, {"quantity": "desorption energy of what leaves", "definition": "The energy of the products apart less that of the path's end. It includes the surface's relaxation afterwards, and no barrier to it was searched for.", "eV": {"r²SCAN+rVV10": 0.35, "HSE06-D3(BJ)": 0.33, "rev-vdW-DF2": 0.31, "RPBE": -0.21, "ωB97M-V on a cluster": 0.33}, "agreement": "The slab's 3 methods with dispersion agree on the sign, and span 0.04 eV, or 11% of r²SCAN+rVV10's value. RPBE, without dispersion, has the opposite sign to r²SCAN+rVV10.", "zero_point_term_to_add_eV": {"r²SCAN+rVV10": -0.02}}], "notes": ["Where two minima follow each other on the path, the saddle between them wasn't located. They can differ in conformation or in bonding.", "No rate is given, since the barrier or the vibrations that were calculated don't support one.", "HSE06-D3(BJ)'s exact exchange is on VASP's coarser grid (PRECFOCK = Fast). "], "states": {"about": "All of these are r²SCAN+rVV10's, unless a key names another method. An atom's number is its place in the cell, and a bonded neighbour is any atom within about 1.3 times the sum of the covalent radii, which at a saddle can be a mere contact. Energies count from the surface before the step, with any arriving gas far away. An imaginary wavenumber is from DFT's curvature along a direction that the optimiser's model gave, so its size is roughly a lower limit. Stiff vibrations are the harmonic ones above 1300 cm⁻¹, of the atoms around the reacting bonds alone. A slab's gap and edges are those of the whole thin slab at its k-points, surface states and underside included, so they aren't the material's own. Where a molecule has no bound empty level, its LUMO is a state of its box. The dipole is the whole cell's, and is positive where its positive end is on top. Bader's charges are from VASP's smooth valence density, in basins that critic2 found, and in tests lay up to 0.23 e from those of our DFT code (about 6% of Si's, and 10% of H's). ", "in_order": [{"state": "the surface before the step", "is": "a minimum", "lengths_Å": {"O105–H109": 0.96}, "stiff_vibrations_per_cm": [3773], "bonded_neighbours_Å": {"O105": "H109 0.96, Si81 1.63", "H109": "O105 0.96"}, "bader_charges_e": {"O105": -1.49, "H109": 0.69}, "gap_eV": {"r²SCAN+rVV10": 6.71, "HSE06-D3(BJ)": 7.75}, "band_edges_from_the_vacuum_eV": {"r²SCAN+rVV10": {"highest_filled": -8.31, "lowest_empty": -1.6}, "HSE06-D3(BJ)": {"highest_filled": -9.2, "lowest_empty": -1.44}}, "dipole_e_Å": -0.1}, {"state": "the arriving gas", "is": "a molecule of SiC₇H₂₁N₃", "lengths_Å": {"Si113–N119": 1.72}, "bonded_neighbours_Å": {"Si113": "N128 1.72, N119 1.72, N137 1.72, C114 1.87", "N119": "C120 1.45, C118 1.45, Si113 1.72"}, "bader_charges_e": {"Si113": 3.02, "N119": -1.55}, "homo_lumo_gap_eV": {"r²SCAN+rVV10": 4.64, "HSE06-D3(BJ)": 5.03}}, {"state": "the adsorbed complex", "is": "a minimum off the path, the lowest that was found with the gas whole, which may lie at another site", "energy_eV": -1.07, "lengths_Å": {"Si113–N119": 1.71, "N128–H102": 1.57, "C129–H102": 2.32}, "bonded_neighbours_Å": {"H102": "O98 1.04", "Si113": "N119 1.71, N137 1.72, N128 1.78, C114 1.86", "N119": "C118 1.45, C120 1.45, Si113 1.71", "N128": "C129 1.47, C127 1.47, Si113 1.78", "C129": "H135 1.09, H134 1.10, H133 1.10, N128 1.47"}, "bader_charges_e": {"H102": 0.64, "Si113": 3.0, "N119": -1.56, "N128": -1.48, "C129": 0.4, "sum over the atoms from the gas": 0.12}, "gap_eV": {"r²SCAN+rVV10": 4.05, "HSE06-D3(BJ)": 4.9}, "dipole_e_Å": 0.38}, {"state": "the path's start", "is": "a minimum", "energy_eV": -0.8, "lengths_Å": {"H109–N119": 1.58, "Si113–O105": 3.65, "O105–H109": 1.04, "Si113–N119": 1.78}}, {"state": "saddle 1", "is": "a saddle", "energy_eV": -0.46, "lengths_Å": {"H109–N119": 1.03, "Si113–O105": 2.28, "O105–H109": 1.89, "Si113–N119": 1.91}, "angles_deg": {"O105–H109–N119": 112, "Si113–N119–H109": 104, "H109–O105–Si113": 69, "N119–Si113–O105": 72}, "bonded_neighbours_Å": {"O105": "Si81 1.58, Si113 2.28", "H109": "N119 1.03", "Si113": "N128 1.71, N137 1.76, N119 1.91, C114 1.88, O105 2.28", "N119": "H109 1.03, C120 1.48, C118 1.48, Si113 1.91"}, "bader_charges_e": {"O105": -1.56, "H109": 0.54, "Si113": 2.97, "N119": -1.39}, "gap_eV": {"r²SCAN+rVV10": 3.95, "HSE06-D3(BJ)": 4.69}, "dipole_e_Å": 0.66}, {"state": "intermediate 1", "is": "a minimum", "energy_eV": -0.53, "lengths_Å": {"H109–N119": 1.02, "Si113–O105": 1.89, "O105–H109": 2.05, "Si113–N119": 1.99}}, {"state": "saddle 2", "is": "a saddle", "energy_eV": -0.48, "lengths_Å": {"H109–N119": 1.02, "Si113–O105": 1.8, "O105–H109": 2.05, "Si113–N119": 2.14}, "angles_deg": {"O105–H109–N119": 99, "Si113–N119–H109": 101, "H109–O105–Si113": 83, "N119–Si113–O105": 76}, "bonded_neighbours_Å": {"O105": "Si81 1.60, Si113 1.80", "H109": "N119 1.02", "Si113": "N128 1.72, N137 1.78, N119 2.14, O105 1.80, C114 1.92", "N119": "H109 1.02, C118 1.47, C120 1.47, Si113 2.14"}, "bader_charges_e": {"O105": -1.62, "H109": 0.49, "Si113": 3.02, "N119": -1.27}, "gap_eV": {"r²SCAN+rVV10": 3.36, "HSE06-D3(BJ)": 4.18}, "dipole_e_Å": 0.27}, {"state": "intermediate 2", "is": "a minimum", "energy_eV": -1.32, "lengths_Å": {"H109–N119": 1.02, "Si113–O105": 1.68, "O105–H109": 3.51, "Si113–N119": 4.68}, "bonded_neighbours_Å": {"O105": "Si81 1.61, Si113 1.68", "H109": "N119 1.02", "Si113": "O105 1.68, N128 1.70, N137 1.71, C114 1.86", "N119": "H109 1.02, C118 1.45, C120 1.45"}, "bader_charges_e": {"O105": -1.63, "H109": 0.43, "Si113": 3.05, "N119": -1.18}, "gap_eV": {"r²SCAN+rVV10": 3.49, "HSE06-D3(BJ)": 4.4}, "dipole_e_Å": -0.02}, {"state": "the path's end", "is": "a minimum", "energy_eV": -1.45, "lengths_Å": {"H109–N119": 1.01, "Si113–O105": 1.66, "O105–H109": 4.33, "Si113–N119": 5.12}, "bonded_neighbours_Å": {"O105": "Si81 1.60, Si113 1.66", "H109": "N119 1.01", "Si113": "O105 1.66, N128 1.70, N137 1.72, C114 1.86", "N119": "H109 1.01, C120 1.45, C118 1.45"}, "bader_charges_e": {"O105": -1.64, "H109": 0.42, "Si113": 3.05, "N119": -1.14}, "gap_eV": {"r²SCAN+rVV10": 3.7, "HSE06-D3(BJ)": 4.62}, "dipole_e_Å": 0.03}, {"state": "the surface after the step", "is": "a minimum", "lengths_Å": {"Si113–O105": 1.66}, "stiff_vibrations_per_cm": [1441, 1444, 3012, 3086, 3100], "bonded_neighbours_Å": {"O105": "Si81 1.60, Si113 1.66", "Si113": "O105 1.66, N128 1.70, N137 1.71, C114 1.86"}, "bader_charges_e": {"O105": -1.63, "Si113": 3.05}, "gap_eV": {"r²SCAN+rVV10": 3.96, "HSE06-D3(BJ)": 4.8}, "band_edges_from_the_vacuum_eV": {"r²SCAN+rVV10": {"highest_filled": -5.25, "lowest_empty": -1.29}, "HSE06-D3(BJ)": {"highest_filled": -5.95, "lowest_empty": -1.14}}, "dipole_e_Å": 0.19}, {"state": "the leaving gas", "is": "a molecule of C₂H₇N", "lengths_Å": {"H109–N119": 1.01}, "bonded_neighbours_Å": {"H109": "N119 1.01", "N119": "H109 1.01, C120 1.45, C118 1.45"}, "bader_charges_e": {"H109": 0.39, "N119": -1.14}, "homo_lumo_gap_eV": {"r²SCAN+rVV10": 5.13, "HSE06-D3(BJ)": 5.61}}]}, "structures": {"about": "Positions in Å of the reacting groups and the atoms that hold them, with the vacuum along +z. The slab is periodic in its plane, so two bonded atoms may be printed a cell apart. The minima and saddles are r²SCAN+rVV10's.", "the path's start": "Si81 4.98 12.33 12.77; O105 4.63 11.62 14.15; H109 5.19 11.60 15.03; Si113 5.96 12.98 17.27; C114 4.70 14.13 16.52; H115 3.66 13.81 16.63; H116 4.90 14.22 15.45; H117 4.79 15.13 16.95; C118 4.47 10.75 16.98; N119 5.70 11.39 16.51; C120 6.80 10.42 16.50; H121 4.22 9.91 16.32; H122 4.57 10.37 18.00; H123 3.63 11.45 16.95; H124 6.57 9.62 15.78; H125 6.93 9.95 17.49; H126 7.74 10.88 16.21; C127 8.10 13.36 15.57; N128 7.58 13.41 16.93; C129 8.36 14.28 17.78; H130 8.13 14.36 15.11; H131 9.13 12.98 15.55; H132 7.49 12.72 14.93; H133 9.39 13.91 17.88; H134 8.43 15.30 17.37; H135 7.91 14.35 18.77; C136 4.62 13.42 19.70; N137 5.77 12.92 18.97; C138 6.65 12.10 19.78; H139 4.94 14.02 20.56; H140 4.00 12.60 20.09; H141 4.00 14.04 19.06; H142 7.01 12.66 20.65; H143 6.14 11.20 20.15; H144 7.52 11.78 19.20", "saddle 1": "Si81 4.94 12.34 12.82; O105 4.58 11.59 14.16; H109 4.74 9.94 15.07; Si113 4.80 11.90 16.41; C114 3.42 13.12 16.04; H115 2.47 12.62 15.82; H116 3.71 13.70 15.17; H117 3.26 13.79 16.89; C118 3.18 9.59 16.33; N119 4.57 10.03 16.08; C120 5.51 9.17 16.83; H121 3.09 8.53 16.05; H122 2.95 9.71 17.39; H123 2.49 10.17 15.72; H124 5.37 8.14 16.51; H125 5.31 9.26 17.89; H126 6.54 9.48 16.62; C127 7.39 11.63 15.28; N128 6.45 12.28 16.17; C129 7.00 13.47 16.79; H130 7.80 12.33 14.55; H131 8.24 11.21 15.85; H132 6.91 10.82 14.73; H133 7.90 13.23 17.38; H134 7.29 14.21 16.04; H135 6.28 13.92 17.47; C136 3.48 12.04 18.92; N137 4.69 11.83 18.17; C138 5.81 11.56 19.05; H139 3.54 12.93 19.57; H140 3.26 11.18 19.57; H141 2.62 12.18 18.26; H142 6.00 12.41 19.73; H143 5.61 10.69 19.70; H144 6.72 11.37 18.48", "saddle 2": "Si81 5.02 12.33 12.83; O105 4.79 11.65 14.26; H109 5.03 9.77 15.03; Si113 4.90 12.12 15.99; C114 3.77 13.62 15.60; H115 2.78 13.25 15.30; H116 4.17 14.18 14.75; H117 3.64 14.30 16.44; C118 3.59 9.46 16.40; N119 4.92 9.98 16.02; C120 5.98 9.24 16.74; H121 3.54 8.38 16.21; H122 3.42 9.66 17.46; H123 2.82 9.96 15.81; H124 5.95 8.18 16.45; H125 5.82 9.31 17.81; H126 6.95 9.66 16.49; C127 7.64 11.93 15.31; N128 6.58 12.48 16.11; C129 7.04 13.56 16.97; H130 8.15 12.70 14.71; H131 8.42 11.46 15.94; H132 7.26 11.17 14.62; H133 7.81 13.21 17.68; H134 7.47 14.37 16.38; H135 6.21 13.96 17.55; C136 3.09 12.41 18.20; N137 4.40 12.06 17.69; C138 5.24 11.60 18.77; H139 3.11 13.30 18.84; H140 2.66 11.59 18.80; H141 2.38 12.60 17.39; H142 5.32 12.37 19.56; H143 4.85 10.69 19.26; H144 6.25 11.39 18.41", "the path's end": "Si81 5.04 12.29 12.76; O105 4.85 11.56 14.17; H109 5.00 7.72 16.17; Si113 5.15 11.89 15.77; C114 4.20 13.44 16.17; H115 3.12 13.23 16.09; H116 4.41 14.26 15.48; H117 4.38 13.79 17.18; C118 4.14 5.89 16.15; N119 5.10 6.85 16.68; C120 6.46 6.38 16.51; H121 4.34 5.60 15.11; H122 4.16 4.98 16.76; H123 3.13 6.31 16.21; H124 6.70 6.08 15.47; H125 6.63 5.50 17.14; H126 7.17 7.15 16.82; C127 7.73 10.99 16.01; N128 6.79 12.10 16.13; C129 7.46 13.38 16.15; H130 8.34 11.09 15.10; H131 8.42 10.96 16.86; H132 7.20 10.04 15.97; H133 8.13 13.46 17.02; H134 8.07 13.54 15.25; H135 6.73 14.20 16.22; C136 3.33 9.86 16.11; N137 4.57 10.47 16.55; C138 4.77 10.34 17.99; H139 2.44 10.43 16.42; H140 3.22 8.86 16.56; H141 3.34 9.73 15.02; H142 3.96 10.82 18.57; H143 4.80 9.28 18.27; H144 5.71 10.81 18.28"}, "run_times": ["search for the step's paths with the learned potential PET-MAD and D3(BJ) (144 atoms): 6,370 s on 16 vCPUs (AMD EPYC).", "first guesses at the step's saddles with the learned potential PET-MAD and D3(BJ) (144 atoms): 681 s on 16 vCPUs (AMD EPYC).", "searches for saddles and their ends with a learned potential, and not DFT, 3 runs (144 atoms): 35 to 302 s each on one shared H100.", "relaxations with a learned potential, and not DFT, 2 runs (134 to 144 atoms): 35 to 52 s each on one shared H100.", "checks of the proposed structures with the learned potential PET-MAD and D3(BJ), 2 runs (144 atoms): 154 to 695 s each on 8 vCPUs (AMD EPYC, Intel Xeon).", "search for the lowest product with the learned potential PET-MAD and D3(BJ) (144 atoms): 678 s on 16 vCPUs (Intel Xeon).", "single points of a molecule or a capped cluster in HSE06-D3(BJ), ωB97M-V, r²SCAN+rVV10, in a triple-zeta basis, in PySCF, 3 runs (6 to 28 atoms): 34 to 262 s each on 8 vCPUs (AMD EPYC).", "single points of a molecule or a capped cluster in HSE06-D3(BJ), ωB97M-V, r²SCAN+rVV10, in a triple-zeta basis, in PySCF, 6 runs (32 to 38 atoms): 201 to 444 s each on 16 vCPUs (AMD EPYC, Intel Xeon)."]}